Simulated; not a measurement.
{"formula": "Mg2CdZnS4", "space_group": "I-42m", "property": "point defect", "of": {"defect": "Al on Zn's site"}, "method": {"name": "HSE06 supercell at one k-point, with the atoms held where r²SCAN left them after a search in PBEsol, and corrected for its size", "program": "VASP 6.6.1, with our DFT code for the band gap and the permittivities, and pydefect 0.10.1 for the correction", "known_error": "Twenty donors' levels were 0.13 eV from measured ones on average, but the eight deeper than 0.1 eV were 0.3 off and the worst 1.2."}, "notes": ["Charges from +1 to −1 were calculated, in a supercell of 48 atoms whose images lie 10.6 Å apart. There, at one mean-value k-point, away from Γ, VASP relaxed eleven defect structures with PBEsol, and then, with r²SCAN, the best at each charge that the defect held. A relaxation stops, often at its first step in the second functional, once it is predicted to gain under 4 meV more in the first or 8 meV in the second, and that gain is counted. One that runs out of steps may have up to 50 meV left. The size correction (after Kumagai and Oba) uses a static permittivity of 7.4 to 7.5 by axis.", "Only the nearest neighbours are listed, so longer bonds may be left out.", "The remaining notes are on the crystal's structure and ground state.", "The gap in r²SCAN is typically 20 to 30% too narrow, by our tests."], "caution": "Some of these results are doubtful; see the notes after them.", "structure": {"cell": {"a": 5.669, "c": 11.184}, "sites": [["Mg", "4d", 0, 0.5, 0.25], ["Cd", "2a", 0, 0, 0], ["Zn", "2b", 0, 0, 0.5], ["S", "8i", 0.2348, 0.2348, 0.3748]], "relaxed_in": "r²SCAN", "starting_structure": "a calculated one from the Alexandria database"}, "values": {"host_band_gap_eV": 3.46, "stable_charges": [1, 0], "transition_levels": [{"charges": "+1/0", "above_valence_band_eV": 3.4, "below_conduction_band_eV": 0.06, "kind": "shallow donor"}]}, "ground_state": {"method": "r²SCAN", "program": "our DFT code", "energy_above_hull_meV_per_atom": 22, "magnetic_order": "none"}, "notes_on_the_results": {"notes": ["VASP then ran HSE06 on two of the defect's structures and on the perfect cell, with the atoms held. Those are the states that were stable in r²SCAN or might become so, and the hybrid hasn't tested any other charge. The valence-band top is the perfect cell's highest level, moved by r²SCAN's step from its k-point to the true top, and the gap of 3.5 eV is HSE06's by our DFT code.", "As the Fermi level rises through the gap, the defect's charge goes from +1 to 0. (+1/0) is shallow: no deeper state of its electron was found, and a hydrogen-like model with a calculated band mass of 0.24 free-electron masses binds it by roughly 0.059 eV. No negative state was found to be stable in the gap.", "Counting from the valence-band top, the study from r²SCAN's energies, in the same gap, has (+1/0) shallow, about 0.059 eV from the conduction-band bottom by a hydrogen-like model.", "At a charge of +1, it has 4 S at 2.27 Å, where Zn had 4 S at 2.35 Å.", "In HSE06 some of the charge is in a band at a charge of 0, so that state is left out.", "These further numbers aren't settled. A state at a charge of 0 isn't counted, since some of the charge is in a band. If it is counted, then by HSE06's own states, at +1 and 0, (+1/0) lies 0.40 eV inside the conduction band. The energy of so spread an electron depends on the cell. At its one k-point, the perfect crystal's lowest empty level lies 0.84 eV above the conduction-band bottom, and the electron gains up to 0.12 eV by exchange with itself.", "A shallow level's depth isn't the hybrid's own, since the model takes its mass and permittivity from the study in r²SCAN. HSE06 often makes so wide a gap too narrow, by a few tenths of an eV or, in the widest, by over 2 eV, so levels may lie further from one edge or both than is given, and one just inside the true gap may be missed."]}, "run_times": {"this_property": ["Our DFT code, r²SCAN single point (8 atoms, 75 k-points): 8 s on 4 vCPUs (AMD EPYC).", "Our DFT code, HSE06 single point (8 atoms, 75 k-points): 28 s on 16 vCPUs (AMD EPYC).", "Our DFT code, r²SCAN single point with band energies (8 atoms, 5×5×5 k-mesh, bands at 4 k-points): 10 s on 4 vCPUs (AMD EPYC).", "Our DFT code, r²SCAN DFPT Γ-point phonons, permittivity and Born charges with their ground state (8 atoms, 75 k-points, further k-points of its own for the field's response): 15 s on 16 vCPUs (AMD EPYC).", "pydefect, finite-size charge corrections, 11 runs: 2 to 3 s each on 4 vCPUs, summing to 24 s.", "Its runs, timed or not, include those on the perfect crystal, and the semilocal search for the defect's structures."]}}